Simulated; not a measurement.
{"series": "Crystals of Al2 with 4 ligands bound by 1 S, 2 ligands bound by 1 S to 2 metal atoms", "what_changes": "the ligands, or the crystal's form", "about": "These values are gathered from the members' own records, and the series may have further members that aren't given here. A pair of members is compared in the methods that have both. The methods disagree on it if two put it in opposite orders, each by more than any stated margin, and it's otherwise too close to tell if one is within that margin. Signs are counted likewise. A percentage is null where the mean size is within the margin. Agreement between methods doesn't show that they're right.", "quantities": [{"quantity": "the static energy of sublimation, in kJ/mol", "methods_and_checks": ["Plane-wave PAW DFT in VASP 6.6.1, at 520 eV, without spin–orbit coupling. rev-vdW-DF2 relaxed the crystal, with its cell and in its starting symmetry unless a mode at Γ proved clearly unstable, and the free molecule. r²SCAN-D4, r²SCAN+rVV10 and, in all but the dearest crystals, PBE0-D4 are single points on those structures. The compound is taken to stay this crystal and to evaporate whole: melting, other crystal forms, the loss of a ligand and decomposition weren't calculated, so a value doesn't show that it can be sublimed. In a check against measurements, rev-vdW-DF2 met our marks for enthalpies and temperatures, but missed our mark for changes between like compounds. They're mostly halides, carbonyls, cyclopentadienyls and β-diketonates, with no amide or alkoxide. Some vibrations, single points and gases' shapes were redone after its first scores. On 69 measured crystals the enthalpy's mean error was 13% in rev-vdW-DF2, 13% in r²SCAN-D4, 19% in r²SCAN+rVV10 and 11% in PBE0-D4, with biases of +8%, +3%, +17% and +3%. Part of that is the measurements', as two of one compound differ by 13% on average, in the 39 that have several. In rev-vdW-DF2 the change between 92 like pairs was off by 14 kJ/mol (81% of its mean size), with the right sign in 40 of the 53 changes of 10 kJ/mol or more. On 29, the kelvins at which a measured pressure is reached were off by 8%, 12%, 8% and 12%, in that order of methods, and the pressures by a mean 1.0, 1.6, 1.0 and 1.7 powers of ten. For the 16 metal-organics, hypothetical packings included, log10 of the calculated pressure over the measured one averaged +1.2, +1.9, +0.1 and +2.4, and 9 M(acac)3's entropies of sublimation were 12 to 20% too high, which r²SCAN+rVV10's high enthalpies offset. Hypothetical packings were off by 24% in 25 enthalpies and 15% in 6 temperatures, in rev-vdW-DF2. The worst temperature, ZrBr4's, was off by -44%."], "members": [{"member": "Al2(C3H7S)6 (C3H7S is CC(C)[S-]) in P-1, COD 4318238", "rev-vdW-DF2": 168.2, "r²SCAN-D4": 146.9, "r²SCAN+rVV10": 168.9, "PBE0-D4": 143.1}, {"member": "Al2(StBu)6 (StBu is CC(C)(C)[S-]) in P-1, COD 4318237", "rev-vdW-DF2": 182.9, "r²SCAN-D4": 154.2, "r²SCAN+rVV10": 181.7, "PBE0-D4": 147.0}], "agreement": {"margin": 2.0, "all methods": {"on_each_member's_sign": {"agree": 2, "disagree": 0}, "on_each_pair's_order": {"agree": 1, "disagree": 0}}, "r²SCAN-D4 against rev-vdW-DF2": {"on_each_member's_sign": {"agree": 2, "disagree": 0}, "on_each_pair's_order": {"agree": 1, "disagree": 0}, "mean_difference": -25.0, "mean_absolute_difference_as_percent_of_the_mean_size": 14.2, "mean_absolute_difference_in_changes_between_members_as_percent_of_their_mean_size": 50.3}, "r²SCAN+rVV10 against rev-vdW-DF2": {"on_each_member's_sign": {"agree": 2, "disagree": 0}, "on_each_pair's_order": {"agree": 1, "disagree": 0}, "mean_difference": -0.25, "mean_absolute_difference_as_percent_of_the_mean_size": 0.5, "mean_absolute_difference_in_changes_between_members_as_percent_of_their_mean_size": 12.9}, "PBE0-D4 against rev-vdW-DF2": {"on_each_member's_sign": {"agree": 2, "disagree": 0}, "on_each_pair's_order": {"agree": 1, "disagree": 0}, "mean_difference": -30.5, "mean_absolute_difference_as_percent_of_the_mean_size": 17.4, "mean_absolute_difference_in_changes_between_members_as_percent_of_their_mean_size": 73.5}}}]}